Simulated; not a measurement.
{"formula": "C11H12ClNO3", "space_group": "P-1", "property": "orbital make-up of the electronic states", "method": {"name": "r²SCAN+rVV10, with Löwdin's projections of the states", "program": "our DFT code", "known_error": "In our tests on 61 crystals, our DFT code and VASP agreed within 0.05 eV on a centre and 1 point on a share nine times in ten, but another choice of orbitals often changes a share by 10 to 60% of itself, and typically moves a centre by 0.1 eV, or by 0.3 for an early metal's d and 0.7 for a metal's p."}, "notes": ["Our DFT code projects the states on free atoms' orbitals, made orthogonal by Löwdin's method, and our own script averages over energy, so counts and shares are approximate.", "A shell's centre is the mean energy of the middle 80% of its filled states, over all its element's atoms, and its marks are the means around their 10% and 90% points. Its count includes its share of the bonds, so a formally empty shell has one too.", "What a shell has below the lowest energy that is counted, as in the 2s bands of N, O and F, is left out, so its count can be short.", "Energies are from the valence-band top, and states are counted down to −12 eV. A shell may have gaps between its marks, so its centre is a mean and needn't be a level. Weight in a distant band can pull a mark far out, and the centre too.", "The shares of the highest filled and the lowest empty state are means over any states that are degenerate with them. Those within 0.3 eV can differ, since a flatter band nearby can outweigh that state.", "The rest of the states lies in shells that aren't named, such as most elements' outer s, or in no orbital, as between the atoms.", "The remaining notes are on the crystal's structure and ground state.", "In a crystal of molecules, the gap in r²SCAN+rVV10 was typically 35 to 45% narrower than by G₀W₀ in our tests."], "values": {"filled_shells": {"C 2p": {"electrons_per_atom": 2.8, "centre_eV": -4.5, "lower_mark_eV": -8.9, "upper_mark_eV": -1.0}, "H 1s": {"electrons_per_atom": 0.7, "centre_eV": -4.99, "lower_mark_eV": -9.6, "upper_mark_eV": -2.0}, "O 2p": {"electrons_per_atom": 4.4, "centre_eV": -3.29, "lower_mark_eV": -8.1, "upper_mark_eV": -0.7}, "N 2p": {"electrons_per_atom": 1.8, "centre_eV": -7.6, "lower_mark_eV": -8.3, "upper_mark_eV": -6.1}, "Cl 3p": {"electrons_per_atom": 5.2, "centre_eV": -2.07, "lower_mark_eV": -5.2, "upper_mark_eV": -0.8}}, "shares_within_0.3_eV_of_the_valence_band_top_percent": {"O 2p": 43, "C 2p": 41, "H 1s": 8, "Cl 3p": 6, "the rest": 2}, "shares_within_0.3_eV_of_the_conduction_band_bottom_percent": {"O 2p": 42, "C 2p": 28, "N 2p": 26, "H 1s": 1, "the rest": 3}, "shares_of_the_highest_filled_state_percent": {"C 2p": 51, "O 2p": 34, "Cl 3p": 7, "H 1s": 6, "the rest": 2}, "shares_of_the_lowest_empty_state_percent": {"O 2p": 40, "C 2p": 31, "N 2p": 25, "H 1s": 1, "the rest": 3}}, "structure": {"cell": {"a": 6.731, "b": 8.732, "c": 9.447, "alpha": 74.4, "beta": 83.33, "gamma": 82.62}, "sites": [["C", "2i", 0.0331, 0.1956, 0.4733], ["C", "2i", 0.0837, 0.2988, 0.6781], ["C", "2i", 0.1071, 0.6172, 0.3308], ["C", "2i", 0.1526, 0.2058, 0.5796], ["C", "2i", 0.1571, 0.7205, 0.5321], ["C", "2i", 0.1986, 0.1506, 0.9239], ["C", "2i", 0.213, 0.3024, 0.7959], ["C", "2i", 0.2286, 0.6264, 0.436], ["C", "2i", 0.258, 0.3136, 0.0917], ["C", "2i", 0.2718, 0.4537, 0.9554], ["C", "2i", 0.3228, 0.1616, 0.0439], ["H", "2i", 0.0408, 0.144, 0.9666], ["H", "2i", 0.0849, 0.1251, 0.3956], ["H", "2i", 0.1027, 0.3129, 0.1407], ["H", "2i", 0.1591, 0.5427, 0.2565], ["H", "2i", 0.2178, 0.5666, 0.9824], ["H", "2i", 0.25, 0.0454, 0.8828], ["H", "2i", 0.3016, 0.1412, 0.5861], ["H", "2i", 0.3543, 0.3244, 0.1731], ["H", "2i", 0.371, 0.3068, 0.7496], ["H", "2i", 0.3757, 0.5604, 0.444], ["H", "2i", 0.428, 0.4601, 0.9066], ["H", "2i", 0.4828, 0.1549, 0.0065], ["O", "2i", 0.1494, 0.4413, 0.8466], ["O", "2i", 0.2209, 0.8102, 0.7296], ["O", "2i", 0.4559, 0.6589, 0.6415], ["N", "2i", 0.2857, 0.7304, 0.6421], ["Cl", "2i", 0.2997, 0.9874, 0.2002]], "relaxed_in": "r²SCAN+rVV10", "starting_structure": "a measured one from the Crystallography Open Database"}, "ground_state": {"method": "r²SCAN+rVV10", "program": "our DFT code", "energy_above_hull_meV_per_atom": 343, "magnetic_order": "none"}, "run_times": {"this_property": ["Our DFT code, r²SCAN+rVV10 single point with density of states (56 atoms, 36 k-points, 378-point k-mesh for the density of states): 1.7 min on 16 vCPUs (AMD EPYC)."]}}